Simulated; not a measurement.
{"formula": "BiAlO3", "space_group": "R3m", "property": "band gap", "method": {"name": "HSE06, without phonons or spin–orbit coupling, but for the values that name the coupling", "program": "dft", "known_error": "In our tests on 56 compounds of Tl, Pb or Bi, HSE06 without spin–orbit coupling missed the measured gap by 0.5 eV on average, and was usually too wide."}, "notes": ["The change that spin–orbit coupling makes to the gap is from HSE06 made self-consistent with it.", "In our tests on 16 gaps under 4 eV, HSE06 with the coupling was 0.2 eV narrower than measured on average, and it can be 1 eV narrower in an ionic crystal.", "Coordinates of k are in the reciprocal axes of the conventional cell.", "The remaining notes are on the crystal's structure and ground state.", "A measured crystal that otherwise matches it is reported with a distortion to a lower symmetry, which the calculated one lacks.", "The measured crystal that matches it was made under high pressure, and may be only metastable at normal pressure."], "caution": "The crystal's structure or ground state is in some doubt; see the notes after the results.", "structure": {"cell": {"a": 5.375, "c": 6.728}, "sites": [["Bi", "3a", 0, 0, 0], ["Al", "3a", 0, 0, 0.4416], ["O", "9b", 0.161, 0.839, 0.2483]], "relaxed_in": "r²SCAN", "starting_structure": "a calculated one from the Open Quantum Materials Database"}, "values": {"band_gap_eV": 4.04, "gap_type": "indirect", "valence_top_at": "zone-boundary point k = (0, 0, 1.5)", "conduction_bottom_at": "zone-boundary point k = (0.5, 0, 0.5)", "least_direct_gap_eV": 4.16, "least_direct_gap_at": "zone-boundary point k = (0.5, 0, 0.5)", "band_gap_with_spin_orbit_eV": 3.7, "least_direct_gap_with_spin_orbit_eV": 3.79}, "ground_state": {"method": "r²SCAN", "program": "dft", "energy_above_hull_meV_per_atom": 57, "band_gap_eV": 3.21, "band_gap_with_spin_orbit_eV": 2.86, "magnetic_order": "none"}, "notes_on_the_results": {"notes": ["The remaining notes are on the crystal's structure and ground state.", "The crystal's relaxation began in space group Cm with 5 atoms in the primitive cell, and ended within 0.03 Å of the higher symmetry of space group R3m.", "Another structure of this formula, one built by analogy with a form of BiGaO₃, in space group Pcca, lies 10 meV per atom below the crystal."]}, "run_times": {"this_property": ["HSE06 single point with band energies, 2 runs (5 atoms): 4 s (54 k-points, bands at 3 k-points) and 7 s (108 k-points, bands at 4 k-points) on 16 vCPUs (AMD EPYC).", "HSE06+SOC single point with band energies (5 atoms, 54 k-points, bands at 3 k-points): 23 s on 16 vCPUs (AMD EPYC).", "Together these used 9.1 vCPU-minutes."]}}